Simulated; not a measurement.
{"formula": "AgCrHfS4", "space_group": "Imma", "property": "surface energy and band edges", "of": {"face": "(0 0 1)", "terminations": ["half a plane of Ag, with Cr2S4 at 1.17 Å beneath it as cut", "half a plane of Ag, with 2 S at 1.29 Å beneath it as cut"]}, "method": {"name": "r²SCAN on a slab", "program": "dft"}, "notes": ["The cut leaves half of one plane on each side, and a face that ends in a whole plane can have very different values.", "The cut breaks 3.6 Ag–S (2.46 to 2.50 Å), 3.6 Cr–S (2.46 Å) and 3.6 Hf–S (2.54 Å) bonds per nm², for the two new faces together.", "The slab's two sides differ, so its energy and stress are their means, and any pair of numbers is in the order of the terminations.", "The slab is bare and stoichiometric. A learned potential (PET-OMat) chose its cut.", "The values leave out spin–orbit coupling.", "The remaining notes are on the crystal's structure and ground state.", "r²SCAN can choose the wrong magnetic order, or give one to a crystal that really has none."], "caution": "Some of these results are doubtful; see the notes after them.", "structure": {"cell": {"a": 7.363, "b": 7.47, "c": 10.381}, "sites": [["Ag", "4e", 0, 0.25, 0.6371], ["Cr", "4c", 0.25, 0.25, 0.25], ["Hf", "4a", 0, 0, 0], ["S", "8h", 0, 0.0348, 0.2436], ["S", "8i", 0.2352, 0.25, 0.0132]], "relaxed_in": "r²SCAN", "starting_structure": "a calculated one from the Materials Project", "slab": {"atoms": 112, "thickness_A": 20.8, "surface_cell": {"a": 7.47, "b": 14.73, "gamma": 90.0}}}, "values": {"mean_surface_energy_J_per_m2": null, "ionisation_energy_eV": null, "electron_affinity_eV": null}, "ground_state": {"method": "r²SCAN", "program": "dft", "energy_above_hull_meV_per_atom": 3, "magnetic_order": "antiferromagnetic"}, "notes_on_the_results": {"notes": ["As cut, the slab has an electric field inside, from a polar cut or from charge that passes between its sides, and it wasn't relaxed. Another termination of this face needn't have one. Such a field tilts a slab's levels, and makes its energy depend on its thickness. So its figures are unreliable, and none is given as a value.", "The remaining notes are on the crystal's structure and ground state.", "Learned potentials relaxed some other structures of this formula and put them higher, and DFT didn't calculate them, so one may still be lower.", "Without a U, the gap in r²SCAN of a compound with moments on an open d shell can be several times too narrow."], "on_the_method": {"known_error": "None applies, since it gives no value."}}, "run_times": {"this_property": ["The learned potential PET-OMat, first guess at the structure, which DFT may not use (28 atoms): 11 s on 4 vCPUs (AMD EPYC).", "The learned potential PET-OMat, screening and relaxations of candidate slabs, 4 runs: from 95 s (at most 96 atoms, 1 face) to 7.7 min (at most 168 atoms, 5 faces) on 16 vCPUs, summing to 16 min.", "r²SCAN single point, 14 runs (spin-polarised): from 8 s (28 atoms, 3×3×3 k-mesh) to 8.8 min (56 atoms, 224 k-points) on 16 vCPUs, summing to 31 min.", "r²SCAN single point, 4 runs (spin-polarised): from 83 s (28 atoms, 20 k-points) to 7.7 min (28 atoms, 72 k-points) on 4 vCPUs, summing to 15 min.", "r²SCAN relaxation in a fixed cell, 5 runs (spin-polarised, cell with vacuum): from 50 s (28 atoms, 9 k-points, 5 steps) to 11 min (84 atoms, 6 k-points, 6 steps) on 16 vCPUs (Intel Xeon), summing to 23 min.", "r²SCAN relaxation in a fixed cell (56 atoms, 4 k-points, spin-polarised, cell with vacuum, 5 steps): 6 s on one H100 GPU.", "r²SCAN single point with band energies, 3 runs (spin-polarised, cell with vacuum): from 3.0 min (56 atoms, 16 k-points, bands at 16 k-points) to 11 min (84 atoms, 4 k-points, bands at 14 k-points) on 16 vCPUs (Intel Xeon), summing to 23 min.", "r²SCAN single point with band energies (28 atoms, 18 k-points, bands at 1 k-point, spin-polarised): 61 s on 4 vCPUs (Intel Xeon).", "HSE06 single point with band energies (28 atoms, 18 k-points, bands at 2 k-points, spin-polarised): 2.0 min on 32 vCPUs (Intel Xeon).", "HSE06 single point, 3 runs (spin-polarised, cell with vacuum): from 4.7 min (28 atoms, 9 k-points) to 29 min (56 atoms, 6 k-points) on 16 vCPUs (Intel Xeon), summing to 42 min.", "Together these used 38 vCPU-hours and 6 s of an H100.", "These runs were for 4 cuts of its faces together."]}}